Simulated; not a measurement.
{"material": "amorphous Sn₄₃In₃₁Ga₁₄Zn₁₂ oxide", "family": "amorphous oxide semiconductors", "design": {"base": "Sn", "second": "In", "second_percent": 31, "third": "Ga", "third_percent": 14, "fourth": "Zn", "fourth_percent": 12}, "nominal_atomic_percent": {"Ga": 5.27, "In": 11.68, "O": 62.34, "Sn": 16.2, "Zn": 4.52}, "method": "One cell of this glass, which learned potentials quenched from the melt and DFT then relaxed. One cell's values scatter about the glass's. Springs kept the hot anions from pairing. So fast a quench leaves more disorder than a real glass has, and the composition may really crystallise or unmix. VASP then calculated the cells in r²SCAN+rVV10 at one k-point, without spin. A cell counts as relaxed if no force is over 0.15 eV/Å. A learned potential proposes how the ions follow a strain or a field, and directions in which it slides are pinned. That can leave one cell's modulus a fifth too high. The moduli are Voigt's averages, an upper bound. Neighbours are counted within 1.32 times the cation's usual distance to its three nearest anions, and their means are over the cations. The mean bond length averages each kind of bond's median. The formation energy is from the elements' crystals and molecules, whose runs had their own cutoff and k-meshes, with no correction. The electrons' responses are plain r²SCAN's. ε∞ is from our DFT code, by perturbation theory on a 3×3×3 mesh, with the cells as VASP had relaxed them. The ions' part of κ is VASP's, with Born charges from a finite field at one k-point. The spectrum is VASP's, of independent electrons on a 3×3×3 mesh, with the empty bands raised by HSE06's shift. Tauc's line is fitted where α is 30,000 to 200,000 per cm, and no gap is given where it ends well below the cells' lowest transitions. The index is at 633 nm, from our DFT code's ε∞, with that spectrum's dispersion.", "check_against_measurements": {"summary": "Against measurements on dense films and bulk glasses of oxides and oxynitrides, this method's mean error, and its root-mean-square error in a change, were: density 1% low and 5% (45 cases); Young's modulus 18% low and 21% (29 cases); index 1% high and 3% (34 cases); dielectric constant κ 3% low and 37% (76 cases); Tauc gap 13% low and 23% (31 cases, and 1 with no value). Over amorphous materials of all sorts, they were 1% high and 2% for 50 bond lengths, and 1% high and 13% for 53 coordination numbers. No formation energy or thermal conductivity was compared. Those cases had ε∞ from VASP's finite field at one k-point, so the index and κ with our DFT code's ε∞ haven't been compared with measurements.", "properties": {"density": {"bar": "met", "least_change_taken_as_resolved": "12%"}, "Young's modulus": {"bar": "missed, with an error in a change of 21% (23% among films), against a bar of 11% and 64% for predicting no change", "least_change_taken_as_resolved": "26%"}, "refractive index": {"bar": "missed, with an error in a change of 4.1% among films, against a bar of 3.5% and 19% for predicting no change", "least_change_taken_as_resolved": "7%"}, "dielectric constant κ": {"bar": "missed, with an error in a change of 37% (45% among films), against a bar of 15% and 90% for predicting no change", "least_change_taken_as_resolved": "57%"}, "mean bond length": {"bar": "missed, with an error in a change of 2.7% among films, against a bar of 2% and 22% for predicting no change", "least_change_taken_as_resolved": "4%"}, "mean coordination number": {"bar": "missed, with an error in a change of 13% (15% among films), against a bar of 10% and 69% for predicting no change", "least_change_taken_as_resolved": "17%"}}}, "atoms_in_the_cell": {"Ga": 5, "In": 11, "O": 61, "Sn": 16, "Zn": 5}, "density_g_per_cm3": 6.535, "youngs_modulus_gpa": 126.311, "mean_coordination": 5.703, "mean_bond_length_angstrom": 2.081, "formation_energy_ev_per_atom": -1.788, "static_dielectric_constant": 15.969, "refractive_index": 2.131, "bulk_modulus_gpa": 120.571, "shear_modulus_gpa": 47.65, "electronic_dielectric_constant": 4.313, "hse06_gap_between_levels_at_gamma_ev": 2.409, "failures": [], "structure_from_the_learned_potential": {"cubic_cell_side_angstrom": 10.702, "positions_angstrom": {"Ga": [[8.98, 0.729, 10.581], [1.324, 1.537, 6.561], [9.309, 1.609, 7.424], [1.771, 8.374, 7.101], [7.212, 6.116, 2.07]], "In": [[7.914, 9.099, 2.285], [0.077, 6.879, 4.527], [9.417, 8.996, 8.482], [6.555, 3.507, 0.227], [4.209, 6.756, 1.931], [7.36, 1.346, 3.362], [6.712, 7.955, 9.688], [9.276, 6.06, 10.538], [3.945, 6.685, 5.738], [6.536, 2.82, 6.851], [1.904, 4.113, 4.01]], "O": [[7.484, 1.764, 10.144], [2.821, 6.634, 0.301], [8.752, 0.272, 1.707], [5.116, 5.705, 4.304], [3.188, 0.325, 2.399], [0.399, 10.483, 0.823], [3.986, 4.81, 6.724], [7.765, 7.441, 0.839], [0.072, 5.297, 3.117], [8.629, 3.218, 6.702], [6.108, 10.261, 2.361], [5.912, 9.419, 8.224], [6.883, 5.166, 6.845], [5.066, 8.238, 0.398], [7.555, 0.953, 7.454], [7.955, 10.341, 4.307], [3.108, 8.585, 5.539], [6.351, 2.649, 2.131], [8.907, 4.318, 9.303], [8.529, 7.048, 8.78], [4.855, 0.606, 10.366], [2.798, 9.417, 10.63], [2.724, 5.428, 2.58], [1.823, 5.857, 5.363], [0.784, 8.893, 8.652], [0.532, 8.581, 5.728], [0.375, 4.877, 0.283], [8.185, 4.766, 1.138], [10.01, 0.301, 9.047], [5.61, 5.261, 1.651], [10.112, 2.236, 0.322], [6.277, 2.613, 4.822], [8.682, 9.096, 6.578], [2.33, 3.77, 8.913], [10.583, 7.427, 0.744], [9.299, 2.342, 3.323], [9.057, 6.246, 5.711], [1.677, 3.219, 5.889], [3.263, 9.172, 8.018], [1.324, 2.655, 2.505], [1.468, 7.94, 3.007], [0.182, 2.409, 7.99], [5.144, 6.76, 9.042], [4.91, 1.403, 7.775], [4.257, 3.178, 0.409], [5.406, 10.439, 5.46], [7.534, 4.967, 3.653], [0.491, 10.558, 3.564], [7.895, 9.789, 9.94], [2.53, 6.802, 7.837], [2.227, 1.614, 10.582], [5.88, 7.756, 5.838], [5.651, 3.494, 8.929], [9.564, 8.389, 3.5], [6.866, 7.533, 3.344], [3.754, 3.103, 3.427], [0.19, 5.189, 7.95], [4.018, 8.647, 2.916], [10.371, 0.733, 6.146], [2.499, 0.388, 5.46], [2.373, 0.894, 8.064]], "Sn": [[3.477, 7.786, 9.524], [7.073, 6.341, 5.102], [0.212, 3.527, 9.59], [5.576, 3.936, 3.463], [4.442, 9.975, 1.19], [1.379, 10.601, 9.722], [1.238, 6.19, 1.519], [3.109, 2.239, 1.722], [3.745, 2.327, 9.314], [9.762, 9.857, 5.025], [2.006, 4.824, 7.189], [2.361, 9.614, 3.91], [10.568, 1.316, 2.156], [3.96, 10.547, 6.785], [8.923, 5.098, 7.421], [6.438, 0.417, 9.097]], "Zn": [[9.198, 4.155, 2.795], [6.85, 9.553, 6.446], [0.133, 8.935, 1.935], [5.586, 9.086, 4.074], [5.286, 5.194, 8.077]]}}, "structure_relaxed_by_dft": {"cubic_cell_side_angstrom": 10.695, "positions_angstrom": {"Ga": [[8.968, 0.721, 10.578], [1.326, 1.534, 6.556], [9.303, 1.598, 7.432], [1.773, 8.365, 7.097], [7.216, 6.106, 2.059]], "In": [[7.898, 9.085, 2.266], [0.075, 6.873, 4.526], [9.417, 8.979, 8.475], [6.556, 3.507, 0.23], [4.217, 6.742, 1.955], [7.34, 1.334, 3.365], [6.705, 7.952, 9.669], [9.278, 6.059, 10.528], [3.946, 6.679, 5.726], [6.531, 2.822, 6.846], [1.897, 4.112, 4.009]], "O": [[7.475, 1.763, 10.137], [2.828, 6.631, 0.311], [8.743, 0.259, 1.714], [5.1, 5.714, 4.275], [3.18, 0.328, 2.398], [0.399, 10.478, 0.823], [3.985, 4.799, 6.707], [7.767, 7.434, 0.822], [0.072, 5.292, 3.112], [8.623, 3.216, 6.711], [6.103, 10.26, 2.355], [5.904, 9.418, 8.205], [6.873, 5.169, 6.83], [5.076, 8.235, 0.399], [7.539, 0.946, 7.445], [7.937, 10.332, 4.326], [3.108, 8.574, 5.533], [6.352, 2.642, 2.127], [8.906, 4.312, 9.299], [8.518, 7.032, 8.759], [4.849, 0.607, 10.362], [2.797, 9.413, 10.626], [2.726, 5.403, 2.572], [1.819, 5.858, 5.36], [0.787, 8.882, 8.656], [0.535, 8.582, 5.722], [0.391, 4.88, 0.279], [8.195, 4.754, 1.133], [9.998, 0.299, 9.032], [5.612, 5.25, 1.632], [10.101, 2.233, 0.332], [6.276, 2.617, 4.822], [8.686, 9.083, 6.576], [2.333, 3.766, 8.902], [10.58, 7.425, 0.739], [9.279, 2.332, 3.329], [9.056, 6.243, 5.704], [1.683, 3.218, 5.885], [3.266, 9.164, 8.018], [1.316, 2.656, 2.507], [1.467, 7.934, 3.006], [0.19, 2.408, 7.99], [5.14, 6.759, 9.031], [4.9, 1.412, 7.773], [4.253, 3.181, 0.413], [5.4, 10.453, 5.45], [7.529, 4.968, 3.655], [0.493, 10.561, 3.572], [7.886, 9.775, 9.938], [2.523, 6.789, 7.844], [2.215, 1.625, 10.577], [5.876, 7.763, 5.83], [5.663, 3.495, 8.925], [9.55, 8.381, 3.492], [6.855, 7.533, 3.328], [3.753, 3.089, 3.433], [0.187, 5.19, 7.934], [4.012, 8.643, 2.914], [10.361, 0.728, 6.141], [2.503, 0.383, 5.458], [2.372, 0.887, 8.064]], "Sn": [[3.473, 7.775, 9.522], [7.073, 6.351, 5.095], [0.214, 3.514, 9.597], [5.571, 3.93, 3.462], [4.436, 9.966, 1.192], [1.378, 10.597, 9.718], [1.243, 6.191, 1.52], [3.102, 2.241, 1.724], [3.741, 2.332, 9.311], [9.753, 9.848, 5.018], [2.004, 4.822, 7.185], [2.358, 9.611, 3.908], [10.554, 1.315, 2.163], [3.965, 10.536, 6.786], [8.911, 5.101, 7.419], [6.429, 0.417, 9.093]], "Zn": [[9.194, 4.149, 2.803], [6.864, 9.587, 6.427], [0.128, 8.933, 1.932], [5.578, 9.085, 4.078], [5.277, 5.192, 8.072]]}}, "run_times": ["r²SCAN response to a field in our DFT code, 4 runs (98 to 101 atoms): 27 to 33 s each on one H100."]}